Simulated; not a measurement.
{"formula": "CaRh2O4", "space_group": "Pnma", "property": "large polarons", "method": {"name": "r²SCAN, by Fröhlich's model and Feynman's solution of it, from the band masses, the Born charges and the vibrations at Γ", "program": "dft", "known_error": "In our tests on six simple semiconductors and halides, the electrons' coupling lay within 20% of the value that follows from measurements in five (listed by Devreese, arXiv:cond-mat/0004497) and was half of it in CuCl (whose measured phonon we took from memory), and holes, edges of d or f bands and compounds of Pb, Bi or Po weren't tested."}, "notes": ["Masses are in electron masses, at the polar phonons' energy from each band edge, and α is the Fröhlich coupling. The model leaves out short-range forces, which can trap a carrier whatever its α.", "Here k is in the reciprocal vectors of the cell that is given.", "The remaining notes are on the crystal's structure and ground state.", "In our tests on compounds of Rh, Ir, Pd, Pt or Au with oxygen or a halogen, the gap in r²SCAN was typically 30 to 50% narrower than HSE06's, which may itself be too wide."], "caution": "Some of these results are doubtful; see the notes after them.", "structure": {"cell": {"a": 9.027, "b": 3.116, "c": 10.775}, "sites": [["Ca", "4c", 0.2348, 0.25, 0.161], ["Rh", "4c", 0.0529, 0.25, 0.3838], ["Rh", "4c", 0.0911, 0.25, 0.9019], ["O", "4c", 0.0878, 0.25, 0.5733], ["O", "4c", 0.307, 0.25, 0.8323], ["O", "4c", 0.3818, 0.25, 0.5275], ["O", "4c", 0.4597, 0.25, 0.2888]], "relaxed_in": "r²SCAN", "starting_structure": "a measured one from the Crystallography Open Database"}, "values": {"electron_frohlich_coupling": 0.833, "electron_polaron_binding_meV": 46, "electron_polaron_mass_m_e": 1.3, "hole_frohlich_coupling": 2.41, "hole_polaron_binding_meV": null, "hole_polaron_mass_m_e": null, "mean_longitudinal_polar_phonon_meV": 54}, "ground_state": {"method": "r²SCAN", "program": "dft", "energy_above_hull_meV_per_atom": 0, "magnetic_order": "none"}, "notes_on_the_results": {"notes": ["ε∞ is 7.86 and ε₀ is 12.9, and 1/ε∞ − 1/ε₀, as a mean over directions, is 0.0496. The longitudinal polar modes that screen most lie between 32 and 82 meV.", "Electrons, at Γ: the conductivity mass is 1.1, and α uses ⟨√m⟩² = 1.1. Summed over the polar modes, α is 0.83, and with a mean phonon of 54 meV the length √(ħ/2mω) is 8.1 Å. The polaron is bound by 45.6 meV, and its mass is 1.3.", "Holes, at a point near k = (0.33, 0, 0): the conductivity mass is 7.3, and α uses ⟨√m⟩² = 8.5, over 2 bands. Summed over the polar modes, α is 2.41, and with a mean phonon of 54 meV the length √(ħ/2mω) is 2.9 Å. The polaron is bound by 134 meV, and its mass is 13. With the band's anisotropy, the coupling adds to the polaron's mass, to first order, as α = 3.03 would in a round band. The bands' mixing, which is left out, would make the polaron heavier. By direction and band, the masses run from about 3.3 to 61 or more, so one mass stands for them only roughly. The polaron's binding and mass count as no value, and α is rough, since the length is too short for a model that treats the crystal as a continuum. Another valley at a point near k = (0, 0.25, 0), 0.09 eV further from the gap, is left out.", "Each band within 0.12 eV of an edge is calculated out to 0.4 Å⁻¹ from it, and interpolated smoothly between the calculated directions. The conductivity mass is from the carriers' mean squared speed in those bands, by Boltzmann's weights. Their kT is set to two fifths of the phonons' energy, so that a parabolic band's current would be carried at that energy.", "For the coupling and the range of masses, a band is taken as a parabola in each direction, which understates α and the polaron's mass where it flattens further out. Where it doesn't reach the phonons' energy, the parabola is fitted where it comes nearest to that, and is rough. In the coupling, a split-off band counts by its Boltzmann factor at 300 K, or is left out if it's over 0.04 eV away and flat in some direction. A polaron's mass is the conductivity mass times the factor that Feynman's whole solution gives for the ellipsoid that best fits its band.", "With so narrow a calculated gap, ε∞ and a light band's mass can be far off, and the polarons' values with them."]}, "run_times": {"this_property": ["r²SCAN DFPT Γ-point phonons, permittivity and Born charges with their ground state (28 atoms, 84 k-points, further k-points of its own for the field's response): 1.9 min on 16 vCPUs (AMD EPYC).", "r²SCAN single point with band energies, 2 runs (28 atoms, 40 k-points): 13 s (bands at 56 k-points) and 21 s (bands at 99 k-points) on 16 vCPUs (AMD EPYC).", "r²SCAN single point with band energies, 5 runs (28 atoms, 40 k-points): from 16 s (bands at 7 k-points) to 22 s (bands at 10 k-points) on 4 vCPUs (AMD EPYC), summing to 92 s.", "Together these used 45 vCPU-minutes."]}}